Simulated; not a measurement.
{"formula": "SrMn2O4", "space_group": "Pbcm", "property": "effective masses", "method": {"name": "r²SCAN+U without spin–orbit coupling or phonons, as the bare bands' conductivity masses, averaged over each edge's carriers at 300 K", "program": "The DFT code and BoltzTraP2 26.3.1"}, "notes": ["A carrier's mass is the harmonic mean over directions.", "The distance to the next band is the least at one k-point, among the states within 0.1 eV of the edge.", "The moments are held in their order, which a real crystal may have lost at 300 K. Another order, even of nearly the same energy, can halve or double a heavy mass.", "These masses can depend strongly on the U, and with the same U two codes differed by a quarter in one of our tests. Real carriers in such a crystal may hop as small polarons, which are left out.", "The remaining notes are on the crystal's structure and ground state.", "In our tests on oxides, the gap in r²SCAN with a U missed measured ones by 0.5 eV on average, and was about as often too wide as too narrow.", "r²SCAN+U can choose the wrong magnetic order, or give one to a crystal that really has none."], "caution": "Some of these results are doubtful; see the notes after them.", "structure": {"cell": {"a": 3.313, "b": 10.215, "c": 9.889}, "sites": [["Sr", "4d", 0.1788, 0.1512, 0.25], ["Mn", "8e", 0.2981, 0.6084, 0.5685], ["O", "4c", 0.042, 0.25, 0], ["O", "4d", 0.3069, 0.8293, 0.25], ["O", "8e", 0.3017, 0.524, 0.1032]], "relaxed_in": "r²SCAN+U (U = 1.7 eV on Mn)", "starting_structure": "a guess, made by putting other elements into another crystal's structure, and relaxing or resizing it with learned potentials"}, "values": {"electron_mass_mₑ": 2.9, "electron_masses_by_direction_mₑ": {"along c": 2.0, "along a": 3.7, "along b": 3.8}, "electron_density_of_states_mass_mₑ": 2.6, "effective_density_of_conduction_states_at_300_K_per_cm3": 1.1e+20, "distance_to_the_next_conduction_band_of_its_spin_eV": 0.02, "hole_mass_mₑ": 9.6, "hole_masses_by_direction_mₑ": {"along a": 5.3, "along b": 10, "along c": 33}, "hole_density_of_states_mass_mₑ": 16, "effective_density_of_valence_states_at_300_K_per_cm3": 1.6e+21, "distance_to_the_next_valence_band_of_its_spin_eV": 0.0}, "ground_state": {"method": "r²SCAN+U", "program": "dft", "energy_above_hull_meV_per_atom": 6, "magnetic_order": "antiferromagnetic"}, "notes_on_the_results": {"notes": ["The magnetic cell is twice as large as the crystal's primitive cell. That folds the bands, so the next band can be the same one, brought from another wavevector.", "The remaining notes are on the crystal's structure and ground state.", "In rougher runs, whose k-points may differ, another magnetic order lies only 0.4 meV per Mn above the one that is given, and has a gap in r²SCAN+U that is about 0.4 eV narrower."], "on_the_method": {"known_error": "We have no test on magnets or on bands as narrow as its holes', whose masses depend strongly on the functional and the U, and whose real carriers often hop as small polarons."}}, "run_times": {"this_property": ["r²SCAN+U single point with band energies, 9 runs (56 atoms, 60 k-points, spin-polarised): from 40 s (bands at 24 k-points) to 7.0 min (bands at 160 k-points) on 16 vCPUs, summing to 29 min.", "BoltzTraP2, band interpolation and Boltzmann transport (56 atoms, 44 bands, 343 irreducible k-points): 7 s on 4 vCPUs (Intel Xeon).", "Together these used 7.8 vCPU-hours."]}}